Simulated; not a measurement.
{"formula": "PrBO3", "space_group": "Pnma", "property": "point defect", "of": {"defect": "interstitial B"}, "method": {"name": "HSE06 supercell at one k-point, with the atoms held where r²SCAN left them after a search in PBEsol, and corrected for its size", "program": "VASP 6.6.1, with our DFT code for the band gap and the permittivities, and pydefect 0.10.1 for the correction"}, "notes": ["Only its likeliest places were calculated, so a lower one may have been missed. Only the nearest neighbours are listed, so longer bonds may be left out.", "The remaining notes are on the crystal's structure and ground state.", "Pr is calculated as trivalent, with its 4f electrons held in the core, so their moment and levels are left out. Its PAW file is pslibrary's, regenerated with an added f projector that was set by agreement with VASP.", "Pr's filled 4f level can really lie above the anions' bands, and narrow the gap greatly.", "The gap in r²SCAN is usually too narrow, unless a real 4f level lies inside it."], "caution": "Some of these results are doubtful; see the notes after them.", "values": {"host_band_gap_eV": 6.34, "stable_charges": null, "transition_levels": [{"charges": "+3/+1", "above_valence_band_eV": 3.9, "below_conduction_band_eV": 2.44}, {"charges": "+1/0", "above_valence_band_eV": null, "below_conduction_band_eV": null}]}, "structure": {"cell": {"a": 5.799, "b": 5.074, "c": 8.178}, "sites": [["Pr", "4c", 0.2428, 0.25, 0.0846], ["B", "4c", 0.0837, 0.25, 0.7384], ["O", "4c", 0.0992, 0.25, 0.5717], ["O", "8d", 0.0878, 0.0167, 0.8234]], "relaxed_in": "r²SCAN", "starting_structure": "a calculated one from the Materials Project"}, "ground_state": {"method": "r²SCAN", "program": "our DFT code", "energy_above_hull_meV_per_atom": 0, "magnetic_order_without_4f_moments": "none"}, "notes_on_the_results": {"notes": ["Charges from +3 to +1 were calculated, in a supercell of 80 atoms whose images lie 10.1 Å apart. There, at one mean-value k-point, away from Γ, VASP relaxed about 20 defect structures with PBEsol, and then, with r²SCAN, the best at each charge that the defect held. A relaxation stops, often at its first step in the second functional, once it is predicted to gain under 4 meV more in the first or 8 meV in the second, and that gain is counted. One that runs out of steps may have up to 50 meV left. The size correction (after Kumagai and Oba) uses a static permittivity of 11.2 to 14.6 by axis.", "VASP then ran HSE06 on three of the defect's structures and on the perfect cell, with the atoms held. Those are the states that were stable in r²SCAN or might become so, and the hybrid hasn't tested any other charge. The valence-band top is the perfect cell's highest level, moved by r²SCAN's step from its k-point to the true top, and the gap of 6.3 eV is HSE06's by our DFT code. The 4f electrons of Pr are held in the core, so any band edge, level or trapping that they would bring is left out.", "The study in r²SCAN has these doubts. No charge more negative than +1 was calculated. The defect may rearrange again to take more carriers, so which of those are stable isn't known. The hybrid ran only on its structures, so a level beside a charge of 0 isn't settled here either.", "As the Fermi level rises through the gap, the defect's charge seems to go from +3 to +1, then 0. (+3/+1) lies 3.90 eV above the valence-band top and 2.44 eV below the conduction-band bottom. It takes more than one electron at once (negative U), and there the charge +2 lies 0.32 eV higher. (+1/0) isn't settled: at a charge of 0, its electron might trap itself in so polar a crystal, and no distortion that would trap it was calculated. It isn't known whether the defect can turn negative.", "At a charge of +3, it has 4 O at 1.47 to 1.51 Å, and one O atom has moved 1.0 Å towards it. At a charge of +1, it has 3 O at 1.50 to 1.58 Å.", "HSE06 often makes so wide a gap too narrow, by a few tenths of an eV or, in the widest, by over 2 eV, so levels may lie further from one edge or both than is given, and one just inside the true gap may be missed.", "The search started with this B in the crystal's open spaces, in a bond, and sharing a site with an atom of each element, though the outermost charges may have begun only in the open spaces. Where that left a charge with several likely forms, r²SCAN relaxed each, and chose among them. A lower form that none of the starts leads to isn't ruled out.", "The remaining notes are on the crystal's structure and ground state.", "Only estimates put some other structures of this formula higher, so one may still be lower. They rest on stored DFT results in VASP's r²SCAN, shifted by a fit to the scale of our DFT code's r²SCAN. Only the shift depends on structures that a learned potential relaxed."], "on_the_method": {"known_error": "This sort of defect wasn't checked systematically, but donors' levels deeper than 0.1 eV were 0.3 eV from measured ones on average, and anion vacancies' 0.5 eV."}}, "run_times": {"this_property": ["Our DFT code, r²SCAN single point (20 atoms, 36 k-points): 9 s on 4 vCPUs (AMD EPYC).", "Our DFT code, HSE06 single point with band energies (20 atoms, 24 k-points, bands at 1 k-point): 40 s on 16 vCPUs (AMD EPYC).", "Our DFT code, r²SCAN single point with band energies (20 atoms, 90 k-points, bands at 4 k-points): 12 s on 4 vCPUs (AMD EPYC).", "Our DFT code, r²SCAN DFPT Γ-point phonons, permittivity and Born charges with their ground state (20 atoms, 36 k-points, 144-point k-mesh for the field's response in a reduced basis): 3.3 min on 16 vCPUs (AMD EPYC).", "pydefect, finite-size charge corrections, 29 runs: 2 to 4 s each on 4 vCPUs, summing to 74 s.", "Its runs, timed or not, include those on the perfect crystal, and the semilocal search for the defect's structures."]}}